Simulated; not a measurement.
{"formula": "Sr3Rh4Sn13", "space_group": "Pm-3n", "property": "vacancy", "of": {"defect": "Sr vacancy", "charge": 0}, "method": {"name": "r²SCAN supercell, relaxed in a fixed cell", "program": "dft", "known_error": "In 25 pure metals the vacancy's energy was 0.3 eV from the measured one on average and up to 1.1 eV off; no alloy or metallic compound was checked, and of magnetic compounds only two oxides, whose O vacancies were 0.3 and 0.9 eV too high."}, "notes": ["It is in a supercell of 80 atoms that repeats every 14.0 Å.", "In the compound the chemical potential of Sr is at most its element's, and wherever it is lower, the vacancy costs less by as much.", "The values leave out spin–orbit coupling."], "caution": "Some of these results are doubtful; see the notes after them.", "values": {"formation_energy_with_its_atom_put_in_its_element_eV": 2.89, "the_same_with_no_atom_moved_eV": 3.29, "element_as": "fcc Sr (space group Fm-3m, ferromagnetic in r²SCAN, unlike the real metal; the moments lower that metal by about 8 meV per Sr atom)", "change_of_net_moment_muB": 0.0}, "structure": {"cell": {"a": 9.865}, "sites": [["Sr", "6c", 0.25, 0, 0.5], ["Rh", "8e", 0.25, 0.25, 0.25], ["Sn", "2a", 0, 0, 0], ["Sn", "24k", 0, 0.1535, 0.2993]], "relaxed_in": "r²SCAN", "starting_structure": "a measured one from the Crystallography Open Database"}, "ground_state": {"method": "r²SCAN", "program": "dft", "energy_above_hull_meV_per_atom": 5, "magnetic_order": "none"}, "notes_on_the_results": {"notes": ["The energy with no atom moved is rough, since it adds the gain by relaxing as found on the relaxation's coarser k-points.", "Relaxing moves the nearest atoms: 12 Sn by 0.13 Å inwards; 4 Rh by 0.05 Å outwards.", "The final run's finer k-points raised the vacancy's energy by 0.20 eV, which is included. The vacancy is set against the supercell relaxed without it, which lies 0.06 eV under the undistorted crystal. A learned potential (PET-OMat) gave DFT its first guess, and found no other low minimum by pushing the atoms around this vacancy."]}, "run_times": {"this_property": ["The learned potential PET-OMat, relaxations of a supercell with a vacancy (79 atoms, 1 defect position): 31 s on 16 vCPUs (Intel Xeon).", "r²SCAN relaxation in a fixed cell, 2 runs (2×2×2 k-mesh): 37 s (80 atoms, 6 steps) and 61 s (79 atoms, 8 steps) on 16 vCPUs (AMD EPYC).", "r²SCAN single point, 6 runs: from 29 s (79 atoms, 2×2×2 k-mesh) to 4.0 min (79 atoms, 5×5×5 k-mesh) on 16 vCPUs (AMD EPYC), summing to 11 min.", "r²SCAN single point (40 atoms, 16 k-points): 29 s on 4 vCPUs (AMD EPYC).", "Together these used 3.4 vCPU-hours.", "Its runs, timed or not, include those on the perfect crystal, but not any shared ones behind its element's energy."]}}